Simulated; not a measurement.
{"formula": "LiGeTaO5", "space_group": "P2_1/c", "property": "lattice thermal conductivity", "of": {"temperature_K": 300}, "method": {"name": "the phonons' Boltzmann equation with three-phonon, four-phonon and isotope scattering, and wave-like tunnelling between branches, on forces from r²SCAN", "program": "The DFT code, phono3py 4.13 and FourPhonon 1.3, with our own scripts for the force constants", "known_error": "In our test of r²SCAN near 300 K on 44 crystals that are bonded in three dimensions, it lay typically 13% above single crystals' measured values and 50% above polycrystals', and one in ten was off by a factor of 2."}, "notes": ["The conductivity is a mean over directions, for the perfect lattice as it is at 0 K, whether or not that survives to this temperature.", "The force constants were fitted to the forces in 70 randomly displaced supercells, with Born charges found by perturbation theory with r²SCAN.", "The strongest bonds set the cubic forces' share, which says little of a loosely held atom.", "The carriers' medians are weighted by the heat that each mode carries, and that of the free path needn't be the product of the other two. These medians follow whichever modes still carry the heat, so more scattering can raise them.", "Branches are counted from the lowest at each wavevector.", "The phonons' mesh has 125 wavevectors, and a listed mode's share of the heat is that of all its equivalent wavevectors together. The modes nearest Γ also stand for the longer waves that the mesh misses, so their shares, and those of the lowest frequencies, depend on the mesh.", "Tunnelling between branches is in the conductivity, and is left out of the shares of the heat and of the medians.", "Wavevectors q are in the reciprocal axes of the conventional cell.", "The values leave out spin–orbit coupling.", "The remaining notes are on the crystal's structure and ground state.", "In a wide-gap oxide of Ti, V, Nb, Ta, Mo or W, the gap in r²SCAN is typically 0 to 15% below the measured edge of absorption, by our tests."], "structure": {"cell": {"a": 7.597, "b": 8.067, "c": 7.535, "beta": 119.61}, "sites": [["Li", "4e", 0.25, 0.0585, 0.4551], ["Ge", "4e", 0.2498, 0.1126, 0.0082], ["Ta", "4e", 0.2495, 0.7411, 0.2421], ["O", "4e", 0.0516, 0.2443, 0.3994], ["O", "4e", 0.2456, 0.511, 0.6959], ["O", "4e", 0.2515, 0.5129, 0.3204], ["O", "4e", 0.2512, 0.6809, 0.9993], ["O", "4e", 0.449, 0.2451, 0.6005]], "relaxed_in": "r²SCAN", "starting_structure": "a measured one from the Crystallography Open Database"}, "values": {"conductivity_W_per_m_K": 6.3, "conductivity_by_axis_W_per_m_K": {"a": 7.5, "b": 4.2, "c": 6.7}, "principal_conductivities_W_per_m_K": [4.2, 6.7, 8.0], "isotopically_pure_conductivity_W_per_m_K": 6.3, "conductivity_in_100_nm_grains_W_per_m_K": 4.4, "conductivity_by_axis_within_one_100_nm_grain_W_per_m_K": {"a": 5.3, "b": 2.7, "c": 5.1}, "frequency_below_which_heat_is_carried_in_100_nm_grains_cm-1": {"50%": 75, "90%": 192}, "percent_of_heat_by_the_lowest_three_branches_in_100_nm_grains": 49, "lattice_thermal_diffusivity_mm2_per_s": 2.6, "isochoric_heat_capacity_MJ_per_m3_K": 2.42, "heat_carriers": {"median_free_path_nm": 30, "median_speed_km_per_s": 2.8, "median_lifetime_ps": 9.0, "percent_of_heat_capacity_that_carries_half_the_heat": 1.1}, "frequency_below_which_heat_is_carried_cm-1": {"50%": 63, "90%": 157}, "percent_of_heat_by_frequency_cm-1": {"0 to 50": 39, "50 to 100": 39, "100 to 150": 11, "150 to 200": 5, "200 to 250": 1, "250 to 300": 1, "over 300": 4}, "percent_of_heat_by_branch": {"1": 24, "2": 27, "3": 11, "4": 8, "5": 3, "6": 2, "7 to 96": 24}, "modes_that_carry_the_most_heat": [{"branch": 2, "at": "q = (0, 1/5, 0)", "equivalent_wavevectors": 2, "frequency_cm-1": 25, "speed_km_per_s": 2.9, "lifetime_ps": 96, "percent_of_heat": 3.8}, {"branch": 2, "at": "q = (0, 0, 1/5)", "equivalent_wavevectors": 2, "frequency_cm-1": 41, "speed_km_per_s": 5.6, "lifetime_ps": 21, "percent_of_heat": 3.6}, {"branch": 2, "at": "q = (1/5, 0, −1/5)", "equivalent_wavevectors": 2, "frequency_cm-1": 39, "speed_km_per_s": 5.6, "lifetime_ps": 19, "percent_of_heat": 3.5}, {"branch": 1, "at": "q = (1/5, 0, −1/5)", "equivalent_wavevectors": 2, "frequency_cm-1": 29, "speed_km_per_s": 3.0, "lifetime_ps": 58, "percent_of_heat": 2.9}, {"branch": 1, "at": "q = (0, 1/5, 0)", "equivalent_wavevectors": 2, "frequency_cm-1": 24, "speed_km_per_s": 2.7, "lifetime_ps": 82, "percent_of_heat": 2.9}, {"branch": 2, "at": "q = (1/5, 1/5, −1/5)", "equivalent_wavevectors": 4, "frequency_cm-1": 47, "speed_km_per_s": 4.6, "lifetime_ps": 14, "percent_of_heat": 2.7}, {"branch": 1, "at": "q = (0, 0, 1/5)", "equivalent_wavevectors": 2, "frequency_cm-1": 31, "speed_km_per_s": 2.9, "lifetime_ps": 53, "percent_of_heat": 2.5}, {"branch": 2, "at": "q = (1/5, 0, 0)", "equivalent_wavevectors": 2, "frequency_cm-1": 30, "speed_km_per_s": 2.7, "lifetime_ps": 57, "percent_of_heat": 2.4}], "heat_capacity_weighted_anharmonic_linewidth_percent_of_frequency": 3.4, "cubic_forces_at_classical_thermal_displacements_percent_of_harmonic": 15, "four_phonon_percent_of_heat_carrying_phonons_scattering": 7, "tunnelling_percent_of_conductivity": 9}, "ground_state": {"method": "r²SCAN", "program": "dft", "energy_above_hull_meV_per_atom": 5, "magnetic_order": "none"}, "notes_on_the_results": {"notes": ["The direction of the lowest principal value lies along b.", "The conductivity would be 7% higher without four-phonon scattering, and 1% lower in the relaxation-time approximation.", "Our own correction for the longest sound waves, which phono3py's mesh samples poorly, gives 16% of the conductivity.", "The grains' walls are taken to scatter every phonon. The conductivity in grains includes 0.60 W/(m K) of tunnelling, which was calculated again with the walls' scattering added to the modes' widths. The values by axis within one grain include tunnelling.", "Tunnelling isn't calculated again for the mean values without four-phonon scattering and with one isotope of each element, but is held at 0.60 W/(m K).", "By the fitted force constants, the lowest optical mode at Γ is 62 cm⁻¹, moving the atoms mostly along c, with 84% of its kinetic energy on Ta; and the lowest mode of the waves that double the cell, at q = (1/2, 1/2, 0), is 49 cm⁻¹, moving the atoms mostly along c, with 72% of its kinetic energy on Ta, 15% on O and 11% on Ge. A mode can be low because its atoms are heavy, so these shares needn't show which atom is held most loosely.", "A separate calculation of its harmonic spectrum, by frozen waves, found no imaginary mode at its own wavevectors."]}, "run_times": {"this_property": ["Drawing of randomly displaced supercells: 3 s on 4 vCPUs (AMD EPYC).", "r²SCAN single point, 74 runs: from 11 s (96 atoms, 4 k-points) to 46 s (160 atoms, 6 k-points) on 16 vCPUs (AMD EPYC), summing to 27 min.", "r²SCAN DFPT permittivity and Born charges with their ground state (32 atoms, 3×3×3 k-mesh, further k-points of its own for the field's response): 36 s on 16 vCPUs (AMD EPYC).", "phono3py and FourPhonon, phonon Boltzmann transport with three-phonon scattering and randomly sampled four-phonon processes, after a fit of force constants to given forces (32 atoms, 125 three-phonon q-points): 9.6 min on 16 vCPUs (AMD EPYC).", "Together these used 9.9 vCPU-hours."]}}